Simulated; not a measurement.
{"formula": "Zr2Pt2AlBi", "space_group": "I-42d", "property": "refractive index and optical absorption", "method": {"name": "r²SCAN by independent particles, moved to HSE06's gap, without excitons, local fields, phonons or spin–orbit coupling", "program": "dft", "known_error": "In our tests on 54 crystals with direct gaps over 1.2 eV, it missed the refractive index measured below the gap by 3% on average, while Abbe numbers were about a quarter too high, and absorption near the edge was often only half the measured."}, "notes": ["If p, d or f levels of Pt and Bi form a band edge, spin–orbit coupling mixes them, which can brighten a weak or forbidden transition, though not one that parity forbids, and can shrink the spread between polarisations.", "The onsets share the error of HSE06's gap. In our tests on nine compounds of Pd, Pt or Ir without moments, none an oxide, fluoride or chloride, HSE06 missed the measured gap by 0.3 eV on average, either way.", "The remaining notes are on the crystal's structure and ground state.", "In an intermetallic compound, boride, carbide or silicide of a transition metal, the gap in r²SCAN can be too wide as well as too narrow.", "With spin–orbit coupling a gap in r²SCAN is usually too narrow, so it needn't be nearer the real one than the gap without."], "caution": "Some of these results are doubtful; see the notes after them.", "structure": {"cell": {"a": 6.366, "c": 12.704}, "sites": [["Zr", "8c", 0, 0, 0.2454], ["Pt", "8d", 0.2289, 0.25, 0.125], ["Al", "4a", 0, 0, 0], ["Bi", "4b", 0, 0, 0.5]], "relaxed_in": "r²SCAN", "starting_structure": "a calculated one from the Open Quantum Materials Database"}, "values": {"refractive_index_at_long_wavelengths": 4.1, "electronic_permittivity": 16.8, "refractive_index_at_589_nm": 5.63, "refractive_index_at_589_nm_by_polarisation": {"across c": 5.5, "along c": 5.9}, "birefringence_at_long_wavelengths": 0.017, "birefringence_at_589_nm": 0.404, "abbe_number": null, "onset_of_direct_absorption_at_1_per_μm_eV": 1.55, "onset_above_band_gap_eV": 0.26, "onset_of_direct_absorption_at_10_per_μm_eV": 1.9, "direct_absorption_at_589_nm_per_μm": 21, "efficiency_of_an_ideal_solar_cell_0.5_μm_thick_by_direct_absorption_percent": 25.0}, "ground_state": {"method": "r²SCAN", "program": "dft", "energy_above_hull_meV_per_atom": 0, "magnetic_order": "none"}, "notes_on_the_results": {"notes": ["Every transition is moved up by 0.19 eV, which makes the least direct gap 1.29 eV, as in HSE06. That is also its band gap.", "The transition across r²SCAN's least direct gap, at Γ, is forbidden or nearly so: its Kane energy 2|p|²/m is under 0.01 eV. The first transition at that point whose mean Kane energy is 1 eV or more lies 0.93 eV higher.", "Some polarisation reaches 1 per μm at 1.51 eV, and at 1.63 eV all of them do, a spread of 0.12 eV. By axis, it is first reached at 1.63 eV across c and 1.51 eV along c.", "Up to 8 eV, the mean ε₂, smoothed, has peaks of 30 at 2.8 eV and 12 at 6.3 eV.", "Light of 589 nm lies above the direct gap, so the index there is the real part of a complex one, which we haven't tested and which can change fast with the wavelength. The mean index rises by 0.1900 from 656 to 486 nm, for an Abbe number of 24.4, which doesn't count, since the crystal absorbs at or near those wavelengths.", "Sunlight (AM1.5G) offers 36.1 mA/cm² above the band gap of 1.29 eV, of which a film 500 nm thick on a mirror, with no reflection at its front, absorbs 27.5. With only the radiative loss of a perfect absorber with that gap, a film's efficiency would be 25.0%.", "Spin–orbit coupling, which is left out, narrows the least direct gap by 0.14 eV, and may move the onsets by as much."]}, "run_times": {"this_property": ["HSE06 single point with band energies (12 atoms, 75 k-points, bands at 5 k-points): 72 s on 16 vCPUs (AMD EPYC).", "r²SCAN single point with independent-particle optics, 2 runs (12 atoms, 75 k-points): 26 s (1 k-point for the optics, 58 empty bands) and 3.7 min (89 empty bands) on 4 vCPUs (AMD EPYC).", "Together these used 36 vCPU-minutes."]}}